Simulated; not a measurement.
{"material": "amorphous SiO₂/largely crystalline HfO₂ with an oxide layer of Y", "family": "dipole layers between amorphous silica and largely crystalline hafnia", "design": {"dopant": "Y", "codopant": null, "share": 50}, "added_cations_1e14_per_cm2": {"Y": 7.26}, "method": "Learned potentials made this structure. NEP89 quenched the two films, and PET-MAD relaxed them, and then, with every mass set to 25 u, melted the middle of the stack at 5000 K, held it at 3200 K for 4.5 ps, cooled it to 1400 K in 9 ps and then to 100 K, and relaxed it. r²SCAN at 500 eV (PAW, Γ point, dipole correction) then relaxed it for up to 12 steps, towards 0.12 eV/Å. Atoms tagged 0 stayed where the potentials put them, and those tagged 2 moved as one body. The undoped stacks' and crystalline oxides' values were calculated beforehand in the DFT code, with the same PAW files. A threshold shift is the vacuum step of a blank, which is the same stack with a layer of HfO₂, less this stack's.", "check_against_measurements": "This method missed its check: for six elements, differences between mean shifts were 0.32 V off, where 0.25 was allowed and predicting no change gives 0.44. That supports a large change's direction, and not its size. The other quantities are unchecked. Measured with Y alone, in other stacks: −0.14 V for 0.1 nm of its oxide, and −0.22 V for 0.7 nm (Zheng et al., IEEE Transactions on Electron Devices, 2022).", "limits": "There is no silicon channel, gate metal or fixed charge, and the layer was put at the interface by hand. The potentials have no explicit long-range electrostatics. PET-MAD's energies favour large dipoles more than r²SCAN's do, so it probably exaggerates differences between layers. The slab's free faces can set its gap. The melt's height is fixed by an assumed volume for each oxide, which the added thickness mostly repeats.", "note": "This is one small glass. Its step scatters from glass to glass by 0.6 to 1.2 V, depending on the layer, so only the mean of many is a prediction. A state's shares are as the DFT code divides it among the atoms, and another division would give other shares.", "zero_of_the_shifts": "The blank only adds HfO₂ to HfO₂, which should shift nothing, yet its vacuum step lies 0.26 ± 0.05 V from that of the stack with no layer, for an unknown cause. So the zero of these shifts is unsure by about that much, and those from the blank were mostly more negative than the measured ones.", "threshold_shift_of_all_cells_V": {"mean": -0.468, "standard_error": 0.07, "cells": 128, "mean_from_the_stack_with_no_layer": -0.203}, "r2SCAN": {"vacuum_step_hafnia_less_silica_eV": -2.042, "slab_gap_eV": 3.597, "highest_filled_state_shares": {"O": 0.95, "Si": 0.02, "Hf": 0.01, "Y": 0.02}, "lowest_empty_state_shares": {"O": 0.39, "Si": 0.0, "Hf": 0.61, "Y": 0.0}, "threshold_shift_V": 0.424, "largest_force_left_eV_per_angstrom": 0.102, "dopants": {"Y": {"effective_coordination_number": 5.61, "oxygen_bond_angstrom": 2.289, "share_of_its_oxygens_on_Si": 0.6, "share_of_its_oxygens_on_Hf": 0.43}}, "Si_O_Si_bridges": 38, "oxygens_on_one_Si": 20, "O_O_bonds": 0}, "structure_from_the_learned_potentials": {"cell_angstrom": [10.5, 10.5, 30.0], "elements": "O O O O O O Si Si O Si Si O Si Si O O O Si O O O O O Si O Si O O O O O O Si O O Si Si Si O Si O O O O Si O O O Si O O Si Si Si O Si O O O Si O Si O O O Si O O O Si O O O Hf O Hf O O Hf O O O O O Hf Hf O O O O O O Hf O Hf O O O O Hf O O O O O O Hf Hf Hf Hf O O Hf O O O Hf Hf O O O Hf O O O Hf Hf Hf O Hf O O O Hf Hf O O Hf O O O O O Hf Y Y Y O O O O O O Y Y O O O O O O Y Y Y", "tags": "01001011010111000000111110000110010111011001010100001110001000111111111121122112221212221211211211112221111212112222212221212222212112111211211111111111111111111111", "positions_angstrom": [[6.141, 8.973, 7.755], [8.092, 3.606, 11.184], [9.391, 1.949, 9.515], [10.166, 5.298, 6.709], [1.108, 7.522, 10.09], [6.963, 2.756, 8.868], [8.341, 3.216, 9.65], [1.819, 2.033, 12.472], [1.742, 6.793, 5.937], [4.351, 9.438, 11.147], [8.683, 5.002, 7.315], [8.847, 0.525, 11.618], [8.116, 3.915, 12.78], [2.288, 3.18, 18.616], [5.403, 3.307, 6.91], [3.148, 7.397, 8.114], [1.824, 9.548, 8.438], [3.17, 6.574, 6.709], [3.683, 3.306, 8.888], [4.172, 9.455, 9.505], [1.707, 8.785, 14.176], [5.682, 5.159, 18.372], [2.104, 0.525, 12.93], [2.98, 3.636, 10.303], [3.621, 6.609, 10.638], [0.199, 6.823, 6.46], [8.494, 9.266, 7.031], [4.538, 7.1, 5.981], [6.724, 8.22, 5.46], [2.365, 2.307, 10.959], [0.114, 5.621, 16.163], [7.877, 6.436, 7.094], [0.592, 8.653, 9.025], [1.88, 4.832, 10.182], [10.077, 9.801, 9.509], [9.028, 0.425, 10.018], [1.695, 9.471, 12.682], [9.422, 1.176, 13.009], [7.638, 0.006, 9.27], [6.177, 7.224, 12.369], [4.751, 1.989, 14.088], [3.407, 5.007, 6.961], [8.854, 4.558, 8.889], [1.306, 6.277, 12.318], [5.357, 8.448, 6.398], [9.283, 4.987, 13.197], [4.016, 9.436, 6.74], [1.614, 4.614, 19.066], [8.147, 7.855, 6.249], [7.968, 3.675, 6.63], [6.979, 1.038, 6.922], [7.304, 10.127, 7.743], [5.104, 0.489, 13.509], [4.917, 5.63, 10.391], [4.685, 0.352, 11.901], [4.506, 4.257, 7.877], [0.11, 7.644, 7.861], [5.345, 5.358, 8.79], [7.608, 7.653, 12.989], [3.329, 9.028, 8.189], [9.567, 7.525, 5.481], [6.842, 2.643, 7.258], [4.628, 9.688, 14.394], [1.132, 2.026, 18.764], [5.584, 8.5, 11.557], [5.671, 5.567, 16.68], [4.297, 4.252, 11.154], [2.985, 8.868, 11.875], [6.254, 6.095, 11.15], [1.972, 6.358, 10.852], [9.633, 0.06, 14.149], [0.2, 2.145, 12.598], [10.4, 3.635, 24.538], [1.76, 0.921, 20.33], [10.314, 0.264, 20.793], [10.398, 10.325, 23.013], [5.148, 9.207, 22.726], [6.975, 5.477, 20.724], [5.079, 1.242, 20.283], [5.148, 6.485, 22.526], [5.149, 3.955, 22.716], [6.896, 3.636, 24.536], [5.284, 4.275, 15.798], [8.648, 9.21, 22.72], [8.425, 1.386, 20.435], [6.898, 5.074, 23.006], [10.4, 6.441, 24.478], [10.396, 1.192, 24.49], [10.372, 2.775, 15.831], [1.647, 9.205, 22.721], [8.704, 5.737, 18.611], [3.057, 6.922, 19.128], [1.647, 7.733, 24.11], [3.51, 0.035, 20.91], [5.098, 6.183, 20.118], [8.649, 3.96, 22.724], [5.216, 0.077, 18.643], [0.268, 7.612, 20.168], [0.285, 9.081, 12.089], [7.522, 4.053, 18.822], [5.156, 1.234, 22.529], [8.648, 6.487, 22.523], [3.395, 8.881, 24.54], [5.506, 7.995, 19.457], [1.711, 9.788, 19.192], [2.346, 8.318, 16.607], [9.011, 6.661, 16.691], [1.648, 2.486, 24.115], [6.924, 9.338, 18.751], [5.147, 7.734, 24.113], [0.028, 10.495, 17.136], [10.347, 5.211, 20.966], [10.4, 5.072, 23.007], [3.399, 6.438, 24.482], [1.652, 6.482, 22.524], [10.396, 8.882, 24.537], [3.398, 10.319, 23.012], [0.585, 9.057, 15.887], [6.897, 6.442, 24.481], [6.898, 8.883, 24.539], [8.649, 1.24, 22.529], [1.657, 6.089, 20.399], [1.65, 3.953, 22.72], [8.399, 8.395, 19.798], [3.399, 3.632, 24.537], [3.399, 5.071, 23.007], [8.647, 7.737, 24.108], [5.15, 2.488, 24.111], [3.401, 1.19, 24.481], [9.395, 1.815, 17.146], [1.644, 1.233, 22.532], [6.812, 0.083, 20.834], [5.084, 6.615, 13.427], [6.898, 10.325, 23.014], [8.934, 6.576, 20.434], [3.494, 5.261, 20.96], [8.556, 0.224, 18.813], [8.648, 2.487, 24.115], [4.548, 6.758, 16.612], [2.91, 3.587, 17.223], [6.902, 1.193, 24.489], [9.109, 2.807, 19.235], [3.338, 2.412, 19.752], [10.207, 9.324, 19.01], [6.736, 2.486, 15.101], [3.554, 8.855, 18.375], [4.315, 4.303, 13.792], [6.72, 0.495, 13.735], [2.666, 5.546, 14.864], [8.488, 2.453, 13.529], [9.535, 7.956, 15.057], [7.184, 5.989, 16.297], [6.669, 4.122, 13.435], [3.664, 7.75, 14.666], [0.629, 4.255, 14.43], [7.93, 0.887, 16.163], [10.341, 7.97, 17.547], [7.513, 8.596, 17.058], [7.697, 3.255, 17.093], [6.644, 2.578, 20.057], [2.35, 3.234, 13.392], [7.739, 9.558, 14.946], [2.332, 5.727, 16.989], [9.832, 7.291, 12.854]]}, "structure_after_r2SCAN": {"cell_angstrom": [10.5, 10.5, 30.0], "elements": "O O O O O O Si Si O Si Si O Si Si O O O Si O O O O O Si O Si O O O O O O Si O O Si Si Si O Si O O O O Si O O O Si O O Si Si Si O Si O O O Si O Si O O O Si O O O Si O O O Hf O Hf O O Hf O O O O O Hf Hf O O O O O O Hf O Hf O O O O Hf O O O O O O Hf Hf Hf Hf O O Hf O O O Hf Hf O O O Hf O O O Hf Hf Hf O Hf O O O Hf Hf O O Hf O O O O O Hf Y Y Y O O O O O O Y Y O O O O O O Y Y Y", "tags": "01001011010111000000111110000110010111011001010100001110001000111111111121122112221212221211211211112221111212112222212221212222212112111211211111111111111111111111", "positions_angstrom": [[6.141, 8.973, 7.755], [8.097, 3.61, 11.156], [9.391, 1.949, 9.515], [10.166, 5.298, 6.709], [1.105, 7.501, 10.084], [6.963, 2.756, 8.868], [8.344, 3.212, 9.633], [1.855, 2.046, 12.393], [1.742, 6.793, 5.937], [4.396, 9.479, 11.117], [8.683, 5.002, 7.315], [8.844, 0.536, 11.609], [8.167, 3.945, 12.734], [2.492, 3.255, 18.365], [5.403, 3.307, 6.91], [3.148, 7.397, 8.114], [1.824, 9.548, 8.438], [3.17, 6.574, 6.709], [3.683, 3.306, 8.888], [4.172, 9.455, 9.505], [1.747, 8.765, 14.022], [5.881, 5.274, 18.189], [2.124, 0.547, 12.884], [3.003, 3.636, 10.295], [3.633, 6.614, 10.633], [0.199, 6.823, 6.46], [8.494, 9.266, 7.031], [4.538, 7.1, 5.981], [6.724, 8.22, 5.46], [2.408, 2.273, 10.885], [0.266, 5.708, 15.987], [7.877, 6.436, 7.094], [0.592, 8.653, 9.025], [1.894, 4.82, 10.181], [10.077, 9.801, 9.509], [9.028, 0.427, 10.008], [1.726, 9.506, 12.573], [9.488, 1.231, 12.944], [7.638, 0.006, 9.27], [6.245, 7.257, 12.29], [4.793, 2.025, 14.045], [3.407, 5.007, 6.961], [8.854, 4.558, 8.889], [1.333, 6.259, 12.302], [5.357, 8.448, 6.398], [9.325, 5.036, 13.102], [4.016, 9.436, 6.74], [1.884, 4.705, 18.865], [8.147, 7.855, 6.249], [7.968, 3.675, 6.63], [6.979, 1.038, 6.922], [7.304, 10.127, 7.743], [5.145, 0.539, 13.457], [4.93, 5.641, 10.374], [4.713, 0.4, 11.854], [4.506, 4.257, 7.877], [0.11, 7.644, 7.861], [5.345, 5.358, 8.79], [7.678, 7.71, 12.874], [3.329, 9.028, 8.189], [9.567, 7.525, 5.481], [6.842, 2.643, 7.258], [4.663, 9.744, 14.334], [1.318, 2.136, 18.58], [5.629, 8.547, 11.526], [5.806, 5.669, 16.504], [4.32, 4.264, 11.143], [3.034, 8.888, 11.824], [6.289, 6.132, 11.076], [1.992, 6.345, 10.83], [9.762, 0.125, 14.084], [0.239, 2.178, 12.449], [10.673, 3.755, 24.302], [2.02, 1.003, 20.085], [10.574, 0.361, 20.571], [10.671, 10.445, 22.777], [5.421, 9.327, 22.49], [7.228, 5.586, 20.514], [5.326, 1.337, 20.035], [5.42, 6.605, 22.29], [5.422, 4.075, 22.48], [7.169, 3.756, 24.3], [5.392, 4.344, 15.704], [8.921, 9.33, 22.484], [8.672, 1.501, 20.207], [7.171, 5.194, 22.77], [10.674, 6.561, 24.242], [10.669, 1.312, 24.254], [10.512, 2.843, 15.623], [1.92, 9.325, 22.485], [8.912, 5.834, 18.398], [3.302, 7.041, 18.927], [1.92, 7.853, 23.874], [3.777, 0.154, 20.696], [5.345, 6.31, 19.908], [8.922, 4.08, 22.488], [5.456, 0.18, 18.411], [0.521, 7.705, 19.916], [0.319, 9.141, 11.968], [7.729, 4.155, 18.614], [5.429, 1.354, 22.293], [8.921, 6.607, 22.288], [3.668, 9.001, 24.304], [5.743, 8.109, 19.237], [1.98, 9.888, 18.944], [2.44, 8.354, 16.417], [9.148, 6.724, 16.48], [1.921, 2.606, 23.879], [7.157, 9.449, 18.557], [5.42, 7.854, 23.877], [0.236, 10.6, 16.955], [10.609, 5.322, 20.736], [10.673, 5.192, 22.771], [3.672, 6.558, 24.246], [1.926, 6.602, 22.288], [10.669, 9.002, 24.301], [3.671, 10.439, 22.776], [0.675, 9.134, 15.703], [7.17, 6.562, 24.245], [7.171, 9.003, 24.303], [8.922, 1.36, 22.293], [1.92, 6.195, 20.177], [1.923, 4.073, 22.484], [8.641, 8.506, 19.601], [3.672, 3.752, 24.301], [3.672, 5.191, 22.771], [8.92, 7.857, 23.872], [5.423, 2.608, 23.875], [3.674, 1.31, 24.245], [9.551, 1.892, 16.941], [1.917, 1.353, 22.296], [7.063, 0.194, 20.609], [5.192, 6.633, 13.358], [7.171, 10.445, 22.778], [9.189, 6.684, 20.195], [3.754, 5.364, 20.737], [8.8, 0.331, 18.606], [8.922, 2.607, 23.879], [4.687, 6.865, 16.434], [3.0, 3.648, 16.926], [7.176, 1.313, 24.253], [9.324, 2.935, 19.02], [3.589, 2.485, 19.443], [10.454, 9.43, 18.805], [6.792, 2.517, 15.026], [3.798, 8.919, 18.056], [4.393, 4.314, 13.708], [6.763, 0.545, 13.651], [2.788, 5.611, 14.694], [8.566, 2.497, 13.488], [9.62, 8.016, 14.867], [7.313, 6.076, 16.091], [6.721, 4.14, 13.38], [3.719, 7.784, 14.476], [0.742, 4.371, 14.249], [8.04, 0.932, 16.045], [10.435, 8.073, 17.339], [7.668, 8.658, 16.874], [7.871, 3.346, 16.897], [6.88, 2.682, 19.848], [2.412, 3.257, 13.277], [7.843, 9.609, 14.797], [2.459, 5.815, 16.798], [9.866, 7.327, 12.694]]}, "run_times": ["melt and quench of 2 cells with the learned potential PET-MAD, 64 runs (164 atoms): 2,638 to 8,267 s each on 4 vCPUs (AMD EPYC, Intel Xeon).", "r²SCAN relaxation, 128 runs (164 atoms): 107 to 719 s each on 16 vCPUs (AMD EPYC, Intel Xeon).", "HSE06 single point, 4 runs (164 atoms): 399 to 619 s each on 16 vCPUs (AMD EPYC, Intel Xeon)."]}